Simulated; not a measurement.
{"material": "KNbO₃/SrSnO₃ on KNbO₃(001)", "family": "junctions of perovskite oxides", "design": {"substrate": "KNbO3", "face": "001", "first": "KNbO3", "second": "SrSnO3"}, "junction": "KNbO₃/SrSnO₃ on KNbO₃(001)", "structure": "perovskite", "substrate": "KNbO₃", "face": "(001)", "method": {"program": "dft", "version": "0.2.0 for most permittivities and relaxations of superlattices", "settings": "PAW at 520 eV. Each layer is relaxed in r²SCAN as a strained bulk crystal. Its band edges are those of a dielectric-dependent hybrid, which is PBE0 with its share of exact exchange set once to the inverse of the layer's electronic permittivity in r²SCAN. r²SCAN adds the shifts from a finer k-mesh and from spin–orbit coupling. The potentials at the atoms of an r²SCAN superlattice line up the two layers, whose middles are held while the interfaces relax, and the barriers are the mean of its two interfaces'."}, "check_against_measurements": {"summary": "The barrier for holes was compared with five measured junctions (Schafranek et al., 2011; Treske et al., 2015; Baniecki et al., 2017; Kim et al., 2019; Hoffmann et al., 2026), which are too few for a verdict. Two of the five are photoemission values that their authors think 0.3 and 0.4 eV too small, and two more junctions were left out since laboratories disagree. Its mean error was 0.58 eV in a value, more than the measured values' mean size of 0.34 eV, and 0.43 eV in a change between two junctions, which beats predicting no change (0.73 eV) only through one of the five. Two barriers calculated as 1.1 eV were measured as 0.16 and 0.30 eV, and one calculated as −0.54 eV as 0.15 eV. HSE06, which hadn't been chosen beforehand, did better on the same five, with 0.37 eV in a value and 0.16 eV in a change. The barrier for electrons did worse than predicting no change, with a mean error of 1.2 eV on six junctions, whose values were derived from valence offsets and gaps, or from tunnelling fits that their authors call underestimates (Kim et al., 2017 and 2019; Cho et al., 2021). Alloys and the gaps are unchecked.", "properties": {"barrier for holes": {"bar": "missed, with too few cases, an error in a change of 0.43 eV, against a bar of 0.35 and 0.73 for predicting no change, and an error in a value of 0.58 eV, against a bar of 0.17", "least_change_taken_as_resolved": "0.75 eV"}}, "failed": {"barrier for electrons": "an error in a change of 0.83 eV, against a bar of 0.13 and 0.27 for predicting no change"}}, "warnings": "An alloy is one small ordered cell, the interfaces are undoped, and the atoms don't vibrate. Whether a layer could be grown, or would relax its strain, separate or take another structure, is untested. Each bulk layer keeps a centre of inversion, so a ferroelectric is calculated unpolarised. The superlattice's free planes can polarise. In five junctions with a titanate, barring their moves in the plane changed the r²SCAN line-up by up to 0.05 eV. Relaxed in the DFT code's r²SCAN, eleven alloys' lattice constants lay from 0.1% below to 0.8% above the interpolated ones, so an alloy's strains can be out by that much. Two B cations in equal amounts are in rock-salt order, whose gap may be far from a random alloy's. The layers share an AO plane at one interface and a BO₂ plane at the other, and the barriers are the mean of the two. Those planes leave no charge even where the cations' valences differ, so any electron gas is left out.", "definitions": "The barrier for electrons is the second layer's conduction edge less the first's, and that for holes is the first's valence edge less the second's. Of the four methods, the last is the result, and the only one that the check against measurements speaks of. The substrate only sets the lattice in the plane. Strain is positive under tension, against a lattice that in an alloy is interpolated linearly between calculated ones.", "barriers_from_the_first_layer_into_the_second_eV": {"r²SCAN": {"electrons": 0.786, "holes": 0.072}, "HSE06": {"electrons": 0.715, "holes": 0.189}, "dielectric-dependent hybrid": {"electrons": 0.891, "holes": 0.664}, "that hybrid with spin–orbit coupling": {"electrons": 0.934, "holes": 0.671}}, "calculated_alignment": "straddling (type I)", "layers": [{"material": "KNbO₃", "is_an_ordered_model_of_an_alloy": false, "strains_along_the_cell_vectors_in_the_plane_percent": [0.0, 0.0], "principal_strains_in_the_plane_percent": [0.0, 0.0], "strain_along_the_growth_percent": 0.0, "mean_bonds_A": {"Nb–O": 1.998}, "mean_B_O_B_angles_degrees": {"in the plane": 180.0, "across the plane": 180.0}, "electronic_permittivity_r2scan": 5.73, "share_of_exact_exchange": 0.174, "orbitals_of_the_edges_r2scan": {"valence": {"O 2p": 1.0}, "conduction": {"Nb 4d": 1.0}}, "gap_eV": {"r²SCAN": 1.947, "HSE06": 2.828, "dielectric-dependent hybrid": 2.934, "that hybrid with spin–orbit coupling": 2.889}, "structure_before_relaxing_A": {"symbols": ["O", "O", "O", "O", "O", "O", "O", "O", "O", "O", "O", "O", "Nb", "Nb", "Nb", "Nb", "K", "K", "K", "K"], "cell": [[5.652, 0.0, 0.0], [0.0, 5.652, 0.0], [0.0, 0.0, 7.992]], "positions": [[1.2717, 1.5543, -0.199828], [4.0977, 1.2717, 0.199828], [1.5543, 4.3803, -0.199828], [4.3803, 4.0977, 0.199828], [0.28256, 0.0, 1.998], [2.54344, 2.826, 1.998], [1.2717, 1.5543, 4.195828], [4.0977, 1.2717, 3.796172], [1.5543, 4.3803, 4.195828], [4.3803, 4.0977, 3.796172], [-0.28256, 0.0, 5.994], [3.10856, 2.826, 5.994], [0.0, 0.0, 0.0], [2.826, 2.826, 0.0], [0.0, 0.0, 3.996], [2.826, 2.826, 3.996], [2.826, 0.0, 1.998], [0.0, 2.826, 1.998], [2.826, 0.0, 5.994], [0.0, 2.826, 5.994]]}, "structure_after_relaxing_A": {"symbols": ["O", "O", "O", "O", "O", "O", "O", "O", "O", "O", "O", "O", "Nb", "Nb", "Nb", "Nb", "K", "K", "K", "K"], "cell": [[5.652, 0.0, 0.0], [0.0, 5.652, 0.0], [0.0, 0.0, 7.992261]], "positions": [[1.413109, 1.412932, 7.992041], [4.239109, 1.413068, 0.00022], [1.412891, 4.238932, 7.992041], [4.238891, 4.239068, 0.00022], [-0.000508, -0.000347, 1.998065], [2.826508, 2.825653, 1.998065], [1.413109, 1.412932, 3.99635], [4.239109, 1.413068, 3.99591], [1.412891, 4.238932, 3.99635], [4.238891, 4.239068, 3.99591], [5.652508, 0.000347, 5.994196], [2.825492, 2.826347, 5.994196], [0.0, -0.0, 0.0], [2.826, 2.826, 0.0], [0.0, -0.0, 3.99613], [2.826, 2.826, 3.99613], [2.825328, -0.000307, 1.998065], [0.000672, 2.825693, 1.998065], [2.826672, 0.000307, 5.994196], [-0.000672, 2.826307, 5.994196]]}}, {"material": "SrSnO₃", "is_an_ordered_model_of_an_alloy": false, "strains_along_the_cell_vectors_in_the_plane_percent": [-1.24, -1.24], "principal_strains_in_the_plane_percent": [-1.24, -1.24], "strain_along_the_growth_percent": 1.01, "mean_bonds_A": {"Sn–O": 2.051}, "mean_B_O_B_angles_degrees": {"in the plane": 156.8, "across the plane": 160.4}, "electronic_permittivity_r2scan": 3.95, "share_of_exact_exchange": 0.253, "orbitals_of_the_edges_r2scan": {"valence": {"O 2p": 0.992, "Sr 4p": 0.005}, "conduction": {"O 2s": 0.243, "O 2p": 0.197, "Sn 5s": 0.459, "Sr 4s": 0.008, "Sr 5s": 0.093}}, "gap_eV": {"r²SCAN": 2.806, "HSE06": 3.732, "dielectric-dependent hybrid": 4.489, "that hybrid with spin–orbit coupling": 4.494}, "structure_before_relaxing_A": {"symbols": ["O", "O", "O", "O", "O", "O", "O", "O", "O", "O", "O", "O", "Sn", "Sn", "Sn", "Sn", "Sr", "Sr", "Sr", "Sr"], "cell": [[5.652, 0.0, 0.0], [0.0, 5.652, 0.0], [0.0, 0.0, 8.154853]], "positions": [[1.2717, 1.5543, -0.20386], [4.0977, 1.2717, 0.20386], [1.5543, 4.3803, -0.20386], [4.3803, 4.0977, 0.20386], [0.282616, 0.0, 2.038713], [2.543384, 2.826, 2.038713], [1.2717, 1.5543, 4.281287], [4.0977, 1.2717, 3.873567], [1.5543, 4.3803, 4.281287], [4.3803, 4.0977, 3.873567], [-0.282616, 0.0, 6.11614], [3.108616, 2.826, 6.11614], [0.0, 0.0, 0.0], [2.826, 2.826, 0.0], [0.0, 0.0, 4.077427], [2.826, 2.826, 4.077427], [2.826, 0.0, 2.038713], [0.0, 2.826, 2.038713], [2.826, 0.0, 6.11614], [0.0, 2.826, 6.11614]]}, "structure_after_relaxing_A": {"symbols": ["O", "O", "O", "O", "O", "O", "O", "O", "O", "O", "O", "O", "Sn", "Sn", "Sn", "Sn", "Sr", "Sr", "Sr", "Sr"], "cell": [[5.652, 0.0, 0.0], [0.0, 5.652, 0.0], [0.0, 0.0, 8.175419]], "positions": [[1.192696, 1.631908, 7.908259], [4.018696, 1.194092, 0.26716], [1.633304, 4.457908, 7.908259], [4.459304, 4.020092, 0.26716], [0.347212, 0.064715, 2.043855], [2.478788, 2.890715, 2.043855], [1.192696, 1.631908, 4.354869], [4.018696, 1.194092, 3.82055], [1.633304, 4.457908, 4.354869], [4.459304, 4.020092, 3.82055], [5.304788, -0.064715, 6.131564], [3.173212, 2.761285, 6.131564], [0.0, 0.0, 0.0], [2.826, 2.826, 0.0], [0.0, 0.0, 4.087709], [2.826, 2.826, 4.087709], [2.854903, -0.151386, 2.043855], [-0.028903, 2.674614, 2.043855], [2.797097, 0.151386, 6.131564], [0.028903, 2.977386, 6.131564]]}}], "superlattice": {"thicknesses_A": {"KNbO₃": 22.0, "SrSnO₃": 26.6}, "atoms_held": [1, 3, 6, 8, 11, 14, 17, 20, 23, 26, 29, 31, 34, 36, 39, 42, 45, 48, 51, 53, 56, 59, 63, 66, 70, 73, 76, 79, 82, 85, 89, 92, 95, 98, 102, 105, 108, 111, 115, 118], "structure_before_relaxing_A": {"symbols": ["O", "O", "O", "O", "O", "O", "O", "O", "O", "O", "O", "O", "O", "O", "O", "O", "O", "O", "O", "O", "O", "O", "O", "O", "O", "O", "O", "O", "O", "O", "O", "O", "O", "Nb", "Nb", "Nb", "Nb", "Nb", "Nb", "Nb", "Nb", "Nb", "Nb", "Nb", "K", "K", "K", "K", "K", "K", "K", "K", "K", "K", "K", "O", "O", "O", "O", "O", "O", "O", "O", "O", "O", "O", "O", "O", "O", "O", "O", "O", "O", "O", "O", "O", "O", "O", "O", "O", "O", "O", "O", "O", "O", "O", "O", "O", "O", "O", "O", "O", "O", "O", "Sn", "Sn", "Sn", "Sn", "Sn", "Sn", "Sn", "Sn", "Sn", "Sn", "Sn", "Sn", "Sn", "Sr", "Sr", "Sr", "Sr", "Sr", "Sr", "Sr", "Sr", "Sr", "Sr", "Sr", "Sr", "Sr"], "cell": [[5.652, 0.0, 0.0], [0.0, 5.652, 0.0], [0.0, 0.0, 48.54883]], "positions": [[1.413109, 1.412932, 48.54861], [1.413109, 1.412932, 7.992041], [1.413109, 1.412932, 15.984302], [4.239109, 1.413068, 7.992481], [4.239109, 1.413068, 15.984742], [1.412891, 4.238932, 48.54861], [1.412891, 4.238932, 7.992041], [1.412891, 4.238932, 15.984302], [4.238891, 4.239068, 7.992481], [4.238891, 4.239068, 15.984742], [5.651492, 5.651653, 1.998065], [5.651492, 5.651653, 9.990326], [5.651492, 5.651653, 17.982587], [2.826508, 2.825653, 1.998065], [2.826508, 2.825653, 9.990326], [2.826508, 2.825653, 17.982587], [1.413109, 1.412932, 3.99635], [1.413109, 1.412932, 11.988611], [1.413109, 1.412932, 19.980872], [4.239109, 1.413068, 3.99591], [4.239109, 1.413068, 11.988171], [4.239109, 1.413068, 19.980432], [1.412891, 4.238932, 3.99635], [1.412891, 4.238932, 11.988611], [1.412891, 4.238932, 19.980872], [4.238891, 4.239068, 3.99591], [4.238891, 4.239068, 11.988171], [4.238891, 4.239068, 19.980432], [0.000508, 0.000347, 5.994196], [0.000508, 0.000347, 13.986457], [2.825492, 2.826347, 5.994196], [2.825492, 2.826347, 13.986457], [2.825492, 2.826347, 21.978718], [-0.0, -0.0, 0.0], [-0.0, -0.0, 7.992261], [-0.0, -0.0, 15.984522], [2.826, 2.826, 7.992261], [2.826, 2.826, 15.984522], [-0.0, -0.0, 3.99613], [-0.0, -0.0, 11.988391], [-0.0, -0.0, 19.980652], [2.826, 2.826, 3.99613], [2.826, 2.826, 11.988391], [2.826, 2.826, 19.980652], [2.825328, 5.651693, 1.998065], [2.825328, 5.651693, 9.990326], [2.825328, 5.651693, 17.982587], [0.000672, 2.825693, 1.998065], [0.000672, 2.825693, 9.990326], [0.000672, 2.825693, 17.982587], [2.826672, 0.000307, 5.994196], [2.826672, 0.000307, 13.986457], [5.651328, 2.826307, 5.994196], [5.651328, 2.826307, 13.986457], [5.651328, 2.826307, 21.978718], [1.192696, 1.631908, 23.755413], [1.192696, 1.631908, 31.930832], [1.192696, 1.631908, 40.106251], [4.018696, 1.194092, 24.289733], [4.018696, 1.194092, 32.465152], [4.018696, 1.194092, 40.640571], [4.018696, 1.194092, 0.26716], [1.633304, 4.457908, 23.755413], [1.633304, 4.457908, 31.930832], [1.633304, 4.457908, 40.106251], [4.459304, 4.020092, 24.289733], [4.459304, 4.020092, 32.465152], [4.459304, 4.020092, 40.640571], [4.459304, 4.020092, 0.26716], [0.347212, 0.064715, 26.066428], [0.347212, 0.064715, 34.241847], [0.347212, 0.064715, 42.417266], [2.478788, 2.890715, 26.066428], [2.478788, 2.890715, 34.241847], [2.478788, 2.890715, 42.417266], [1.192696, 1.631908, 28.377442], [1.192696, 1.631908, 36.552861], [1.192696, 1.631908, 44.72828], [4.018696, 1.194092, 27.843123], [4.018696, 1.194092, 36.018542], [4.018696, 1.194092, 44.193961], [1.633304, 4.457908, 28.377442], [1.633304, 4.457908, 36.552861], [1.633304, 4.457908, 44.72828], [4.459304, 4.020092, 27.843123], [4.459304, 4.020092, 36.018542], [4.459304, 4.020092, 44.193961], [5.304788, 5.587285, 21.978718], [5.304788, 5.587285, 30.154137], [5.304788, 5.587285, 38.329556], [5.304788, 5.587285, 46.504975], [3.173212, 2.761285, 30.154137], [3.173212, 2.761285, 38.329556], [3.173212, 2.761285, 46.504975], [-0.0, -0.0, 24.022573], [-0.0, -0.0, 32.197992], [-0.0, -0.0, 40.373411], [2.826, 2.826, 24.022573], [2.826, 2.826, 32.197992], [2.826, 2.826, 40.373411], [2.826, 2.826, 0.0], [-0.0, -0.0, 28.110282], [-0.0, -0.0, 36.285701], [-0.0, -0.0, 44.46112], [2.826, 2.826, 28.110282], [2.826, 2.826, 36.285701], [2.826, 2.826, 44.46112], [2.854903, 5.500614, 26.066428], [2.854903, 5.500614, 34.241847], [2.854903, 5.500614, 42.417266], [5.623097, 2.674614, 26.066428], [5.623097, 2.674614, 34.241847], [5.623097, 2.674614, 42.417266], [2.797097, 0.151386, 21.978718], [2.797097, 0.151386, 30.154137], [2.797097, 0.151386, 38.329556], [2.797097, 0.151386, 46.504975], [0.028903, 2.977386, 30.154137], [0.028903, 2.977386, 38.329556], [0.028903, 2.977386, 46.504975]]}, "structure_after_relaxing_A": {"symbols": ["O", "O", "O", "O", "O", "O", "O", "O", "O", "O", "O", "O", "O", "O", "O", "O", "O", "O", "O", "O", "O", "O", "O", "O", "O", "O", "O", "O", "O", "O", "O", "O", "O", "Nb", "Nb", "Nb", "Nb", "Nb", "Nb", "Nb", "Nb", "Nb", "Nb", "Nb", "K", "K", "K", "K", "K", "K", "K", "K", "K", "K", "K", "O", "O", "O", "O", "O", "O", "O", "O", "O", "O", "O", "O", "O", "O", "O", "O", "O", "O", "O", "O", "O", "O", "O", "O", "O", "O", "O", "O", "O", "O", "O", "O", "O", "O", "O", "O", "O", "O", "O", "Sn", "Sn", "Sn", "Sn", "Sn", "Sn", "Sn", "Sn", "Sn", "Sn", "Sn", "Sn", "Sn", "Sr", "Sr", "Sr", "Sr", "Sr", "Sr", "Sr", "Sr", "Sr", "Sr", "Sr", "Sr", "Sr"], "cell": [[5.652, 0.0, 0.0], [0.0, 5.652, 0.0], [0.0, 0.0, 48.54883]], "positions": [[1.414884, 1.371439, 48.338797], [1.413109, 1.412932, 7.992041], [1.371253, 1.417831, 15.974477], [4.239109, 1.413068, 7.992481], [4.201635, 1.418502, 15.992774], [1.370716, 4.255342, 48.333114], [1.412891, 4.238932, 7.992041], [1.374218, 4.243208, 15.97574], [4.238891, 4.239068, 7.992481], [4.197751, 4.242995, 15.99601], [5.72293, 5.643404, 1.977296], [5.651492, 5.651653, 9.990326], [5.664062, 5.649289, 17.982596], [2.76401, 2.815016, 2.043453], [2.826508, 2.825653, 9.990326], [2.771176, 2.81668, 17.978018], [1.410724, 1.377845, 4.025038], [1.413109, 1.412932, 11.988611], [1.430576, 1.363706, 20.056478], [4.249257, 1.377361, 3.979893], [4.239109, 1.413068, 11.988171], [4.213064, 1.378508, 19.931463], [1.409555, 4.214778, 4.028797], [1.412891, 4.238932, 11.988611], [1.428507, 4.242721, 20.046538], [4.242703, 4.213226, 3.984364], [4.238891, 4.239068, 11.988171], [4.221305, 4.233057, 19.929255], [-0.009899, -0.007821, 5.997687], [0.000508, 0.000347, 13.986457], [2.836116, 2.814372, 6.0024], [2.825492, 2.826347, 13.986457], [2.942959, 2.786882, 21.919466], [-0.021362, 0.017972, 0.013794], [0.0, 0.0, 7.992261], [0.115804, 0.008533, 15.980682], [2.826, 2.826, 7.992261], [2.937342, 2.833898, 15.983875], [0.007474, 0.121131, 4.016393], [0.0, 0.0, 11.988391], [-0.013855, 0.115262, 19.983146], [2.822619, 2.953758, 3.981896], [2.826, 2.826, 11.988391], [2.833822, 2.945903, 19.982803], [2.830321, 5.692829, 1.995146], [2.825328, 5.651693, 9.990326], [2.845483, 5.683013, 17.961272], [-0.005031, 2.865055, 1.997482], [0.000672, 2.825693, 9.990326], [0.024718, 2.85875, 17.97772], [2.829721, 0.028175, 6.00643], [2.826672, 0.000307, 13.986457], [5.650677, 2.854653, 6.006536], [5.651328, 2.826307, 13.986457], [5.657056, 2.885248, 22.012309], [1.25173, 1.566408, 23.869391], [1.192696, 1.631908, 31.930832], [1.189414, 1.632944, 40.11691], [4.032789, 1.185218, 24.167223], [4.018696, 1.194092, 32.465152], [4.014342, 1.187038, 40.637272], [4.307099, 1.433443, 0.000923], [1.675367, 4.475917, 23.830311], [1.633304, 4.457908, 31.930832], [1.636458, 4.458713, 40.115892], [4.425831, 4.045611, 24.261608], [4.459304, 4.020092, 32.465152], [4.463506, 4.013096, 40.636712], [4.23742, 4.306198, -0.003024], [0.300146, 0.044081, 26.074992], [0.347212, 0.064715, 34.241847], [0.320753, 0.051425, 42.414883], [2.520539, 2.87393, 26.074357], [2.478788, 2.890715, 34.241847], [2.506357, 2.880197, 42.416587], [1.186893, 1.636829, 28.362721], [1.192696, 1.631908, 36.552861], [1.149333, 1.66015, 44.677665], [4.008233, 1.179699, 27.857066], [4.018696, 1.194092, 36.018542], [3.988357, 1.147793, 44.263171], [1.643603, 4.464256, 28.364728], [1.633304, 4.457908, 36.552861], [1.67192, 4.485526, 44.683241], [4.47838, 3.998901, 27.865154], [4.459304, 4.020092, 36.018542], [4.488995, 3.977684, 44.267376], [5.48182, 5.629494, 21.923857], [5.309368, 5.588094, 30.158038], [5.304788, 5.587285, 38.329556], [5.441304, 5.630216, 46.517928], [3.169001, 2.759549, 30.158451], [3.173212, 2.761285, 38.329556], [3.070783, 2.786875, 46.498345], [0.022614, -0.025254, 24.029383], [0.0, 0.0, 32.197992], [-0.00344, -0.002666, 40.36958], [2.81781, 2.818088, 24.032072], [2.826, 2.826, 32.197992], [2.82947, 2.823375, 40.369826], [2.824139, 2.841839, -0.0009], [-0.003931, -0.003307, 28.115254], [0.0, 0.0, 36.285701], [0.011772, -0.015769, 44.457674], [2.832463, 2.825956, 28.115297], [2.826, 2.826, 36.285701], [2.813564, 2.809091, 44.459628], [2.846287, 5.523743, 26.042819], [2.854903, 5.500614, 34.241847], [2.848701, 5.498844, 42.421521], [5.637226, 2.681681, 26.053334], [5.623097, 2.674614, 34.241847], [5.628971, 2.673713, 42.42278], [2.820894, 0.115878, 22.035276], [2.797901, 0.151098, 30.149933], [2.797097, 0.151386, 38.329556], [2.836397, 0.056517, 46.534215], [0.028619, 2.975572, 30.149043], [0.028903, 2.977386, 38.329556], [-0.010719, 2.883832, 46.535272]]}}, "run_times": ["r²SCAN relaxation of a strained layer in the DFT code, 4 runs (20 atoms): 16 to 45 s each on 16 vCPUs (AMD EPYC, Intel Xeon).", "r²SCAN bands and permittivity of a strained layer in the DFT code, 2 runs (20 atoms): 52 to 78 s each on 16 vCPUs (AMD EPYC, Intel Xeon).", "r²SCAN, HSE06, dielectric-dependent hybrid and spin–orbit levels of a strained layer in the DFT code, 2 runs (20 atoms): 92 to 294 s each on 16 vCPUs (AMD EPYC, Intel Xeon).", "r²SCAN relaxation of the superlattice (120 atoms): 350 s on 16 vCPUs (AMD EPYC)."]}